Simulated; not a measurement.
{"formula": "Sr3Ca5Mn7FeO24", "space_group": "Cm", "property": "band gap", "method": {"name": "HSE06, without phonons or spin–orbit coupling", "program": "dft", "known_error": "In our tests HSE06 and r²SCAN disagreed on which magnets are half-metals, as on Co₂MnSi and Co₂FeSi, and we have no test of one spin's gap against measurement."}, "notes": ["HSE06 exaggerates a metal's splitting of the spins, and can make a half-metal of one that really has no such gap, or no moments.", "The calculation keeps the crystal's symmetry, so it could miss a gap that needs orbitals or charges to order, or atoms to pair.", "The remaining notes are on the crystal's structure and ground state.", "r²SCAN+U can choose the wrong magnetic order, or give one to a crystal that really has none."], "caution": "The crystal's structure or ground state is in some doubt; see the notes after the results.", "structure": {"cell": {"a": 10.665, "b": 10.663, "c": 7.504, "beta": 90}, "sites": [["Sr", "2a", 0, 0, 0], ["Sr", "4b", 0.2493, 0.2502, 0.9977], ["Ca", "2a", 0.0002, 0, 0.513], ["Ca", "2a", 0.4987, 0, 0.0243], ["Ca", "2a", 0.4993, 0, 0.5026], ["Ca", "4b", 0.2503, 0.2505, 0.4988], ["Mn", "2a", 0.2512, 0, 0.7467], ["Mn", "2a", 0.7479, 0, 0.7467], ["Mn", "2a", 0.7498, 0, 0.2542], ["Mn", "4b", 0.4995, 0.2485, 0.7466], ["Mn", "4b", 0.4992, 0.2504, 0.2539], ["Fe", "2a", 0.2489, 0, 0.2536], ["O", "2a", 0.2211, 0, 0.5005], ["O", "2a", 0.2768, 0, 0.9977], ["O", "2a", 0.7188, 0, 0.9983], ["O", "2a", 0.7809, 0, 0.4988], ["O", "4b", 0.0005, 0.279, 0.9982], ["O", "4b", 0.1246, 0.1256, 0.7685], ["O", "4b", 0.1239, 0.3758, 0.2848], ["O", "4b", 0.1257, 0.1275, 0.2297], ["O", "4b", 0.1256, 0.3739, 0.7095], ["O", "4b", 0.3727, 0.3735, 0.2258], ["O", "4b", 0.3737, 0.1259, 0.7129], ["O", "4b", 0.3739, 0.3747, 0.7716], ["O", "4b", 0.3763, 0.1244, 0.2816], ["O", "4b", 0.4969, 0.2799, 0.4992]], "relaxed_in": "r²SCAN+U (U = 1.7 eV on Mn and 2.5 eV on Fe)", "starting_structure": "a calculated one from the Alexandria database"}, "values": {"band_gap_eV": 0.0, "gap_of_one_spin_eV": 2.06, "sizes_of_the_largest_moments_within_atomic_spheres_μB": {"Fe": 3.43, "Mn": 2.64}}, "ground_state": {"method": "r²SCAN+U", "program": "dft", "energy_above_hull_meV_per_atom": 43, "band_gap_eV": 0.0, "magnetic_order": "ferrimagnetic", "kind_of_order_is_decided_in_this_method": false}, "notes_on_the_results": {"notes": ["It is a half-metal in HSE06: the minority spin has a gap of 2.06 eV, with the Fermi level about 0.6 eV above the gap's lower edge.", "In r²SCAN+U it isn't a half-metal.", "The remaining notes are on the crystal's structure and ground state.", "The magnetic order is undecided, since the lowest states are too close to rank with confidence.", "The crystal comes out as a metal with its U, which suits insulators: a U favours moments, and an order of charges or orbitals that would open a gap can be missed."]}, "run_times": {"this_property": ["HSE06 single point with band energies, 2 runs (40 atoms, 32 k-points, bands at 5 k-points, spin-polarised): 3.3 to 3.4 min each on 32 vCPUs.", "PBEsol+U single point, 6 runs (40 atoms, 8 k-points, spin-polarised): 21 to 41 s each on 4 vCPUs (Intel Xeon), summing to 3.4 min.", "PBEsol+U search for the lowest filling of the orbitals (40 atoms, 8 k-points, spin-polarised, light settings): 40 s on 4 vCPUs (Intel Xeon).", "Together these used 3.8 vCPU-hours."]}}